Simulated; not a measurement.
{"formula": "Rh3Pt5", "space_group": "P4/mmm", "property": "Bader charges", "method": {"name": "r²SCAN, with Bader's analysis of the density", "program": "our DFT code", "known_error": "In our tests on over 100 crystals, our DFT code's and VASP's mean charges of an element differed by 0.01 e in the median, and by about 0.3 e at most, in perchlorates, where our DFT code's match a calculation with all the electrons."}, "notes": ["Sites are numbered by element in the order of the structure's list, and are given only where an element's atoms differ by 0.05 e or more.", "A Bader charge is not an oxidation state: in a salt it's usually smaller, and in an alloy it also counts how the atoms share the space.", "Our own script averages the atoms' charges, and gives any maximum of the density on a bond between two like atoms of a non-metal or metalloid to those atoms.", "Electrons between the atoms, as in an electride, count as an atom's unless the density has a maximum there.", "The values leave out spin–orbit coupling.", "The remaining notes are on the crystal's structure and ground state.", "The magnetic orders were compared without spin–orbit coupling, which is strong on Rh, and can change which is lowest.", "r²SCAN can give a metal moments that are too large, or that the real one lacks, and can choose the wrong order."], "caution": "The crystal's structure or ground state is in some doubt; see the notes after the results.", "structure": {"cell": {"a": 2.747, "c": 15.691}, "sites": [["Rh", "1a", 0, 0, 0], ["Rh", "2h", 0.5, 0.5, 0.3768], ["Pt", "1b", 0, 0, 0.5], ["Pt", "2g", 0, 0, 0.2541], ["Pt", "2h", 0.5, 0.5, 0.123]], "relaxed_in": "r²SCAN", "starting_structure": "a calculated one from the Alexandria database"}, "values": {"mean_charges_e": {"Rh": 0.23, "Pt": -0.14}, "charges_of_unlike_sites_e": {"Pt1": -0.2, "Pt2": -0.12, "Pt3": -0.13}, "mean_basin_volumes_Å3": {"Rh": 13.4, "Pt": 15.6}}, "ground_state": {"method": "r²SCAN", "program": "our DFT code", "energy_above_hull_meV_per_atom": 4, "magnetic_order": "ferrimagnetic", "kind_of_order_is_decided_in_this_method": false}, "notes_on_the_results": {"notes": ["The remaining notes are on the crystal's structure and ground state.", "The magnetic order is undecided, since the lowest states are too close to rank with confidence."]}, "run_times": {"this_property": ["Our DFT code, r²SCAN single point with Bader charges (8 atoms, 784 k-points, spin-polarised): 3.9 min on 4 vCPUs (Intel Xeon)."]}}